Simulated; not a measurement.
{"formula": "BiInSe3", "space_group": "R3m", "property": "dielectric response", "method": {"name": "r²SCAN perturbation theory for the field, and r²SCAN+rVV10 finite displacements for the vibrations, at 0 K", "program": "dft", "known_error": "In our tests of r²SCAN on salts of Pb or Bi, without spin–orbit coupling, the static permittivity was typically 17% from the measured one and up to 68% (12 crystals), and the electronic permittivity was typically 26% too low where it was over 10 (6 crystals)."}, "notes": ["r²SCAN can greatly overstate the polar distortion of a salt of Pb or Bi, and the frequencies and the static permittivity may then be well off.", "The indices and the reflectance, at normal incidence, hold well below the gap and above the vibrations, and the polarisability is by Clausius and Mossotti's relation. A single permittivity is a mean over directions, and the single index and the reflectance follow from the mean electronic permittivity. The principal indices are listed lowest first, and the birefringence is their spread.", "Tensors have x along a and y in the plane of a and b, and a Born tensor is that of the atom at its site's listed position, with a row for each direction of the field. An element's sites are numbered in the structure's order.", "The listed frequencies are harmonic, at Γ and transverse, with each degenerate set given once. Stability away from Γ wasn't calculated.", "The static permittivity is for a cell that keeps its shape, so it leaves out any part from a piezoelectric strain.", "The remaining notes are on the crystal's structure and ground state.", "The ground state's two gaps alone don't show whether spin–orbit coupling has inverted the bands.", "Without spin–orbit coupling, the gap in r²SCAN+rVV10 of a compound of Pb, Bi or Po can be far wider than the real one, as it is in PbTe and Bi₂Te₃.", "With spin–orbit coupling a gap in r²SCAN+rVV10 is usually too narrow, unless the bands are inverted, so it needn't be nearer the real one than the gap without."], "caution": "Some of these results are doubtful; see the notes after them.", "structure": {"cell": {"a": 4.046, "c": 28.747}, "sites": [["Bi", "3a", 0, 0, 0], ["In", "3a", 0, 0, 0.2021], ["Se", "3a", 0, 0, 0.3886], ["Se", "3a", 0, 0, 0.5968], ["Se", "3a", 0, 0, 0.8233]], "relaxed_in": "r²SCAN+rVV10", "starting_structure": "a calculated one from the Materials Project"}, "values": {"static_permittivity": 38.7, "electronic_permittivity": 12.0, "ionic_permittivity": 26.7, "refractive_index": 3.47, "principal_refractive_indices": [3.125, 3.628, 3.628], "birefringence": 0.503, "reflectance_below_the_gap": 0.305, "electronic_polarisability_Å3_per_formula_unit": 25.5, "static_permittivity_tensor": [[51.7, 0, 0], [0, 51.7, 0], [0, 0, 12.7]], "electronic_permittivity_tensor": [[13.2, 0, 0], [0, 13.2, 0], [0, 0, 9.77]], "born_charges_e": [{"site": "Bi", "mean": 4.43, "tensor": [[5.67, 0, 0], [0, 5.67, 0], [0, 0, 1.94]]}, {"site": "In", "mean": 4.05, "tensor": [[4.65, 0, 0], [0, 4.65, 0], [0, 0, 2.85]]}, {"site": "Se1", "mean": -2.5, "tensor": [[-3.48, 0, 0], [0, -3.48, 0], [0, 0, -0.53]]}, {"site": "Se2", "mean": -3.71, "tensor": [[-4.23, 0, 0], [0, -4.23, 0], [0, 0, -2.69]]}, {"site": "Se3", "mean": -2.27, "tensor": [[-2.61, 0, 0], [0, -2.61, 0], [0, 0, -1.58]]}], "infrared_active_frequencies_cm-1": [39, 76, 80, 139, 155, 162, 183, 195], "permittivity_that_each_adds": [0.45, 22.4, 0.06, 1.31, 0.6, 1.56, 0.3, 0.03], "other_optical_frequencies_cm-1": [], "highest_polar_longitudinal_frequency_cm-1": 199}, "ground_state": {"method": "r²SCAN+rVV10", "program": "dft", "energy_above_hull_meV_per_atom": 4, "magnetic_order": "none"}, "notes_on_the_results": {"notes": ["Of the 26.7 that the ions add to the mean permittivity, 22.4 comes from the vibration at 76 cm⁻¹ (kinetic energy 74% Se and 23% Bi). The lowest vibration that adds 0.1 or more is at 39 cm⁻¹ (37% In, 34% Se and 29% Bi), and adds 0.45. The polar vibrations' mean frequency, weighted by what each adds and taken over inverse squares, is 78 cm⁻¹.", "The lowest optical vibration's kinetic energy is 37% In, 34% Se and 29% Bi, and the highest one's 61% Se, 21% In and 19% Bi.", "Spin–orbit coupling may invert the bands, and these values, which leave it out, could then be far off.", "With so narrow a gap the electronic permittivity can be far off."]}, "run_times": {"this_property": ["r²SCAN+rVV10 finite-difference Γ-point phonons with their ground state (5 atoms, 200 k-points): 66 s on 16 vCPUs (AMD EPYC).", "r²SCAN DFPT permittivity and Born charges with their ground state (5 atoms, 200 k-points, 480-point k-mesh for the field's response in a reduced basis): 4.2 min on 16 vCPUs (Intel Xeon).", "Together these used 85 vCPU-minutes."]}}